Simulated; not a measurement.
{"formula": "Ti2GeSi3", "space_group": "Pmmn", "property": "dilute substitutional solute", "of": {"solute": "Sb"}, "method": {"name": "r²SCAN supercell, relaxed in a fixed cell and corrected for its strain", "program": "dft", "known_error": "In pure non-magnetic metals, plain r²SCAN missed 22 measured heats of solution by 0.13 eV on average and up to 0.5, 32 changes of volume by 0.6 Å³ and up to 3.8, with transition metals' the worst, and 18 bindings with a vacancy by 0.07 eV and up to 0.2, and all three heats at saturation were 0.3 to 0.7 eV too high; no compound was checked."}, "notes": ["One atom of Sb took the place of one of Si or Ge or Ti in a supercell of 96 atoms that repeats every 10.1 Å, and the atoms were relaxed in the fixed cell. Each of six unlike sites was calculated.", "No site between the atoms was calculated. Each relaxation kept its starting symmetry, so a lower form with less would have been missed. Zero-point motion and the entropy of vibrations are left out.", "An element's sites are numbered in the order in which the structure lists them."], "caution": "Some of these results are doubtful; see the notes after them.", "values": {"replaces": "Si", "site": ["Si", "2b", 0.25, 0.75, 0], "heat_of_solution_from_its_element_eV": 1.39, "chemical_potential_of_the_replaced_atom_for_that_heat_from_its_element_eV": -0.05, "heat_of_solution_at_saturation_eV": 1.39, "change_of_volume_Å3_per_solute_atom": 11.0}, "structure": {"origin_choice": 2, "cell": {"a": 3.553, "b": 3.582, "c": 13.816}, "sites": [["Ti", "2a", 0.25, 0.25, 0.1443], ["Ti", "2b", 0.25, 0.75, 0.3567], ["Ge", "2a", 0.25, 0.25, 0.8074], ["Si", "2a", 0.25, 0.25, 0.4999], ["Si", "2b", 0.25, 0.75, 0], ["Si", "2b", 0.25, 0.75, 0.6856]], "relaxed_in": "r²SCAN", "starting_structure": "an ordered model of a disordered alloy, made by putting other elements into a structure from the Materials Project or the Crystallography Open Database and relaxing it with the learned potential PET-OMat"}, "ground_state": {"method": "r²SCAN", "program": "dft", "energy_above_hull_meV_per_atom": 38, "magnetic_order": "none"}, "notes_on_the_results": {"notes": ["Its heat of solution on Si2 is 1.39 eV, counted from rhombohedral Sb (space group R-3m). That is for the growth of the host that favours the solute most, with a chemical potential, counted from the element at 0 K, of −0.05 eV for Si, in equilibrium with elemental Ge and solid TiSi from the Materials Project. It would be 1.41 eV on Ge, 1.53 eV on Si1, 1.58 eV on Si3, 4.44 eV on Ti1 and 4.68 eV on Ti2, in the growth that favours each. None of the compounds of Sb that were calculated would form first in that growth, so the heat at saturation is the same. The higher that is, the less dissolves. The host lies 38 meV per atom above its competing phases, which set the chemical potentials. Its own atoms' are on average that much higher, and one element's may be several times that, which would shift the heats.", "Relaxing moves the nearest atoms: 4 Si by 0.12 Å outwards on average; 4 Ti by 0.06 Å outwards on average. By the cell's stress and the host's bulk modulus, each atom of Sb would swell the crystal by 11.0 Å³, or 75% of a mean atom's volume. For the fixed cell's strain, 0.02 eV has been taken off its energy there. For so large a misfit, larger cells changed the heats by up to 0.2 eV in our tests. No moment was put on the solute."]}, "run_times": {"this_property": ["Choice of a supercell: 3 s on 16 vCPUs (AMD EPYC).", "r²SCAN single point, 15 runs: from 12 s (12 atoms, 864 k-points) to 6.5 min (96 atoms, 108 k-points) on 16 vCPUs, summing to 34 min.", "r²SCAN relaxation in a fixed cell, 12 runs (96 atoms, 16 k-points): from 58 s (4 steps) to 3.8 min (6 steps) on 16 vCPUs, summing to 21 min.", "Together these used 15 vCPU-hours.", "Its runs, timed or not, include those on the perfect crystal, but not any shared ones behind its elements' energies and its competing phases."]}}